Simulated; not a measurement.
{"formula": "Ba2LaInTe4", "space_group": "P2/m", "property": "electric field gradients and quadrupole couplings", "method": {"name": "r²SCAN+rVV10", "program": "dft", "known_error": "In our tests on 74 crystals, 83 quadrupole couplings of various elements lay typically 10% from the measured ones, and within 25% four times in five, though small ones can be far off."}, "notes": ["The gradients are for atoms at rest. Vzz is the tensor's principal value of largest size. A coupling is the size of eQVzz/h, for the isotope's tabulated quadrupole moment Q (Stone, IAEA, INDC(NDS)-0833, 2021). A site's number counts its element's sites in the structure's order.", "Spin–orbit coupling is left out, which can move the gradients at and beside In and Te. In our tests it moved some heavy elements' by next to nothing, and Bi's in Bi₂Se₃ by over half."], "caution": "The crystal's structure or ground state is in some doubt; see the notes after the results.", "values": {"sites": {"Ba1": {"Vzz_1e21_V_per_m2": 2.05, "asymmetry": 0.63, "isotope": "137Ba", "quadrupole_coupling_size_MHz": 11.7, "highest_NQR_line_MHz": 6.21}, "Ba2": {"Vzz_1e21_V_per_m2": 2.04, "asymmetry": 0.77, "isotope": "137Ba", "quadrupole_coupling_size_MHz": 11.6, "highest_NQR_line_MHz": 6.37}, "La": {"Vzz_1e21_V_per_m2": -5.99, "asymmetry": 0.41, "isotope": "139La", "quadrupole_coupling_size_MHz": 29.8, "highest_NQR_line_MHz": 6.29}, "In": {"Vzz_1e21_V_per_m2": 0.72, "asymmetry": 0.27, "Vzz_axis": "towards a neighbouring Te", "isotope": "115In", "quadrupole_coupling_size_MHz": 13.4, "highest_NQR_line_MHz": 2.22}, "Te1": {"Vzz_1e21_V_per_m2": -2.11, "asymmetry": 0.06}, "Te2": {"Vzz_1e21_V_per_m2": 2.43, "asymmetry": 0.8}}}, "structure": {"cell": {"a": 8.156, "b": 4.807, "c": 8.488, "beta": 108.87}, "sites": [["Ba", "1a", 0, 0, 0], ["Ba", "1f", 0, 0.5, 0.5], ["La", "1e", 0.5, 0.5, 0], ["In", "1g", 0.5, 0, 0.5], ["Te", "2m", 0.2714, 0, 0.764], ["Te", "2n", 0.2665, 0.5, 0.242]], "relaxed_in": "r²SCAN+rVV10", "starting_structure": "a calculated one from the Alexandria database"}, "ground_state": {"method": "r²SCAN+rVV10", "program": "dft", "energy_above_hull_meV_per_atom": 97, "magnetic_order": "none"}, "notes_on_the_results": {"notes": ["By Löwdin's projections, In's p orbital along the axis of Vzz holds 0.40 electrons, and the two across it 0.40 each on average. These counts move charge from anions to cations, so they compare only between sites with like neighbours, and to about 0.03 electron. In our tests an imbalance of under 0.2 electron followed the gradient poorly.", "The remaining notes are on the crystal's structure and ground state.", "In r²SCAN+rVV10, a gap as narrow as this crystal's is often half the real one, or less."]}, "run_times": {"this_property": ["r²SCAN+rVV10 single point with electric field gradients (8 atoms, 120 k-points): 23 s on 4 vCPUs (AMD EPYC).", "r²SCAN+rVV10 single point (8 atoms, 120 k-points): 40 s on 4 vCPUs (AMD EPYC).", "Together these used 4.2 vCPU-minutes."]}}